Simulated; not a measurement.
{"series": "Core levels after a step on several surfaces: first MgCp₂ binds at X–H and loses Cp as CpH; and in this step H₂O replaces the grafted group's Cp with OH, releasing CpH", "what_changes": "the surface", "about": "These values are gathered from the members' own records, and the series may have further members that aren't given here. A pair of members is compared in the methods that have both. The methods disagree on it if two put it in opposite orders, each by more than any stated margin, and it's otherwise too close to tell if one is within that margin. Signs are counted likewise. A percentage is null where the mean size is within the margin. Agreement between methods doesn't show that they're right.", "quantities": [{"quantity": "Mg 2p3/2 binding energy from the clean face's vacuum level, in eV", "methods_and_checks": ["Plane-wave PAW DFT in VASP 6.6.1, as the difference of total energies with and without a core hole, corrected on a surface for the hole's periodic images. Each functional takes the same structure, which r²SCAN+rVV10 in our DFT code relaxed, mostly from a learned potential's proposal. Each element's binding energies are tied to one measured line, so the functionals' agreement on their size shows little, and it's their changes between members that test them. The runs have a frozen core, and on our test molecules r²SCAN's 2p shifts of Al, Si, P and S were on average 6 to 7% larger than all-electron PySCF's, by up to 0.6 eV, and some metals' were off by as large a share or more. A small shift whose initial- and final-state parts nearly cancel can be off by a larger one. A member with unlike atoms of an element gives the sort that its note names. Unless the quantity names an element, that atom can be of another element from one member to the next, as the one that binds comes first. Outside metals each face has its own zero, its vacuum level, so a change of binding energy between faces includes that of their potentials, and spectra wouldn't show it as it stands. Members can differ in their site and coverage, and their own records have the known errors."], "members": [{"member": "amorphous InGaZnO₄ with 6.9 OH per nm²", "note": "2p3/2 of Mg in HMgO, bonded to O, and to 3 O of the surface; its sort is unchecked against measurements", "r²SCAN": 55.68, "HSE06": 55.87, "PBEsol": 55.45}, {"member": "hydroxylated MgO(111), with 13.1 bridging OH per nm²", "note": "2p3/2 of Mg in HMgO, bonded to O, and to 3 O of the surface; its sort is unchecked against measurements", "r²SCAN": 52.38, "HSE06": 52.47, "PBEsol": 52.24}, {"member": "α-cristobalite SiO₂(101) with 4.9 single silanols per nm²", "note": "2p3/2 of Mg in HMgO, bonded to O, and to 3 O of the surface; its sort is unchecked against measurements", "r²SCAN": 56.68, "HSE06": 56.84, "PBEsol": 56.52}], "agreement": {"margin": 0.1, "all methods": {"on_each_member's_sign": {"agree": 3, "disagree": 0}, "on_each_pair's_order": {"agree": 3, "disagree": 0}}, "HSE06 against r²SCAN": {"on_each_member's_sign": {"agree": 3, "disagree": 0}, "on_each_pair's_order": {"agree": 3, "disagree": 0}, "mean_difference": 0.147, "mean_absolute_difference_as_percent_of_the_mean_size": 0.3, "mean_absolute_difference_in_changes_between_members_as_percent_of_their_mean_size": 2.3}, "PBEsol against r²SCAN": {"on_each_member's_sign": {"agree": 3, "disagree": 0}, "on_each_pair's_order": {"agree": 3, "disagree": 0}, "mean_difference": -0.177, "mean_absolute_difference_as_percent_of_the_mean_size": 0.3, "mean_absolute_difference_in_changes_between_members_as_percent_of_their_mean_size": 2.1}}}, {"quantity": "O 1s binding energy from the clean face's vacuum level, in eV", "methods_and_checks": ["Plane-wave PAW DFT in VASP 6.6.1, as the difference of total energies with and without a core hole, corrected on a surface for the hole's periodic images. Each functional takes the same structure, which r²SCAN+rVV10 in our DFT code relaxed, mostly from a learned potential's proposal. Each element's binding energies are tied to one measured line, so the functionals' agreement on their size shows little, and it's their changes between members that test them. The runs have a frozen core, and on our test molecules r²SCAN's 2p shifts of Al, Si, P and S were on average 6 to 7% larger than all-electron PySCF's, by up to 0.6 eV, and some metals' were off by as large a share or more. A small shift whose initial- and final-state parts nearly cancel can be off by a larger one. A member with unlike atoms of an element gives the sort that its note names. Unless the quantity names an element, that atom can be of another element from one member to the next, as the one that binds comes first. Outside metals each face has its own zero, its vacuum level, so a change of binding energy between faces includes that of their potentials, and spectra wouldn't show it as it stands. Members can differ in their site and coverage, and their own records have the known errors."], "members": [{"member": "amorphous InGaZnO₄ with 6.9 OH per nm²", "note": "1s of O in HMgO, bonded to H and Mg, and to Zn of the surface; its sort is unchecked against measurements", "r²SCAN": 536.11, "HSE06": 536.09, "PBEsol": 536.1}, {"member": "hydroxylated MgO(111), with 13.1 bridging OH per nm²", "note": "1s of O in HMgO, bonded to H and Mg; its sort is unchecked against measurements", "r²SCAN": 533.61, "HSE06": 533.53, "PBEsol": 533.64}, {"member": "α-cristobalite SiO₂(101) with 4.9 single silanols per nm²", "note": "1s of O in HMgO, bonded to H and Mg; its sort is unchecked against measurements", "r²SCAN": 536.97, "HSE06": 536.91, "PBEsol": 537.03}], "agreement": {"margin": 0.1, "all methods": {"on_each_member's_sign": {"agree": 3, "disagree": 0}, "on_each_pair's_order": {"agree": 3, "disagree": 0}}, "HSE06 against r²SCAN": {"on_each_member's_sign": {"agree": 3, "disagree": 0}, "on_each_pair's_order": {"agree": 3, "disagree": 0}, "mean_difference": -0.0533, "mean_absolute_difference_as_percent_of_the_mean_size": 0.0, "mean_absolute_difference_in_changes_between_members_as_percent_of_their_mean_size": 1.8}, "PBEsol against r²SCAN": {"on_each_member's_sign": {"agree": 3, "disagree": 0}, "on_each_pair's_order": {"agree": 3, "disagree": 0}, "mean_difference": 0.0267, "mean_absolute_difference_as_percent_of_the_mean_size": 0.0, "mean_absolute_difference_in_changes_between_members_as_percent_of_their_mean_size": 2.1}}}, {"quantity": "shift from the substrate's own line, of a surface atom that the species has changed, in eV", "methods_and_checks": ["Plane-wave PAW DFT in VASP 6.6.1, as the difference of total energies with and without a core hole, corrected on a surface for the hole's periodic images. Each functional takes the same structure, which r²SCAN+rVV10 in our DFT code relaxed, mostly from a learned potential's proposal. Each element's binding energies are tied to one measured line, so the functionals' agreement on their size shows little, and it's their changes between members that test them. The runs have a frozen core, and on our test molecules r²SCAN's 2p shifts of Al, Si, P and S were on average 6 to 7% larger than all-electron PySCF's, by up to 0.6 eV, and some metals' were off by as large a share or more. A small shift whose initial- and final-state parts nearly cancel can be off by a larger one. A member with unlike atoms of an element gives the sort that its note names. Unless the quantity names an element, that atom can be of another element from one member to the next, as the one that binds comes first. Outside metals each face has its own zero, its vacuum level, so a change of binding energy between faces includes that of their potentials, and spectra wouldn't show it as it stands. Members can differ in their site and coverage, and their own records have the known errors."], "members": [{"member": "amorphous InGaZnO₄ with 6.9 OH per nm²", "note": "1s of surface O bonded to H and In, and to Mg of the species; its sort is unchecked against measurements", "r²SCAN": 1.67, "HSE06": 1.67, "PBEsol": 1.56}, {"member": "hydroxylated MgO(111), with 13.1 bridging OH per nm²", "note": "1s of surface O bonded to 3 Mg, and to Mg of the species; its sort is unchecked against measurements", "r²SCAN": -0.73, "HSE06": -0.7, "PBEsol": -0.7}, {"member": "α-cristobalite SiO₂(101) with 4.9 single silanols per nm²", "note": "1s of surface O bonded to Si, and to Mg of the species; its sort is unchecked against measurements", "r²SCAN": -2.03, "HSE06": -2.05, "PBEsol": -1.93}], "agreement": {"margin": 0.1, "all methods": {"on_each_member's_sign": {"agree": 3, "disagree": 0}, "on_each_pair's_order": {"agree": 3, "disagree": 0}}, "HSE06 against r²SCAN": {"on_each_member's_sign": {"agree": 3, "disagree": 0}, "on_each_pair's_order": {"agree": 3, "disagree": 0}, "mean_difference": 0.00333, "mean_absolute_difference_as_percent_of_the_mean_size": 1.1, "mean_absolute_difference_in_changes_between_members_as_percent_of_their_mean_size": 1.4}, "PBEsol against r²SCAN": {"on_each_member's_sign": {"agree": 3, "disagree": 0}, "on_each_pair's_order": {"agree": 3, "disagree": 0}, "mean_difference": 0.00667, "mean_absolute_difference_as_percent_of_the_mean_size": 5.4, "mean_absolute_difference_in_changes_between_members_as_percent_of_their_mean_size": 5.7}}}]}